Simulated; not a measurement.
{"property": "core-level binding energies and their shifts (XPS)", "surface": "bare amorphous InGaZnO₄", "species": "GaMe3 (trimethylgallium), adsorbed whole. Its Ga is bonded to 1 O of the surface; 1 of its C is bonded to 1 Zn of the surface.", "structure_from": "r²SCAN+rVV10 in our DFT code relaxed it, after a search with a learned potential. It's the lowest structure found in which the adsorbate stays whole, but the search also met a lower product of a reaction. In that functional it lies at -1.73 eV from the clean slab and the free adsorbate.", "series": ["Core levels after adsorption of compounds of Ga on bare amorphous InGaZnO₄, changing the ligands"], "slab": "The slab was cut from a glass that the learned potential PET-MAD-S 1.6 quenched from the melt, and that r²SCAN+rVV10 relaxed to zero stress. Its lower part is held, and carries three split water molecules. That potential placed the water, and annealed the slab, and r²SCAN+rVV10 then chose among several forms. Here its cell has 51 O, 12 Zn, 12 In, 13 Ga, 15 H and 3 C in all, on 1.16 nm², which makes 0.86 of the added species per nm². This is one patch of 1.2 nm² of one glass, whose sites differ from each other and from other patches'.", "definition": "A binding energy is the energy that takes one electron out of that atom's core shell, with the other electrons relaxed and the nuclei held, as in the main line of an X-ray photoelectron spectrum (XPS). It counts from the clean face's vacuum level, with the substrate's own lines held where they are on the clean face, as spectra are aligned in practice. A measured spectrum counts from the sample's Fermi level, and so lies several eV lower, so it's the distances between the lines here, the substrate's included, that compare with one. A shift is this line less the other, so that a positive one is a higher binding energy. Its initial-state part is the change in the depth of the shell's Kohn–Sham level without a hole, and its final-state part is the rest, which is negative where the hole is better screened. Satellites, multiplets and vibrations are left out.", "method": "Plane-wave PAW DFT in VASP 6.6.1, in r²SCAN, HSE06 and PBEsol, all on that one structure, with a cutoff of 450 eV, real-space projectors, Gaussian smearing of 0.05 eV, the Γ point, and the Coulomb kernel cut off across the vacuum. The PAW files are O, Zn, In_d, Ga_d, H and C. Each energy is the difference of two self-consistent total energies, with and without the hole (ΔSCF). The hole is spherical and has no spin, and the rest of the core is frozen. The runs have no spin. The electron leaves the slab. Our own classical correction turns the thin slab, with a hole in every cell, into a thick solid with one hole. It treats the hole as a charge in a layered dielectric (after Komsa and Pasquarello, Phys. Rev. Lett. 110, 095505, 2013), whose permittivity is the slab's own answer to a field in r²SCAN. With a hole the bands' fillings are held, with few or no empty bands, so VASP's warnings of too few bands and of their order are expected. The energy is minimised until a step gains under 3 meV, or for at most 16 steps (twice, if those still gain over 30), in PBEsol from the ground state's orbitals, and then in each other functional from the last one's. That aims at the state which grows out of the ground state, though where the hole pulls an empty level down, electrons can drift into it. Charges are Bader's, from critic2, and count the hole's own. They're only a rough guide to a shift, since a hole makes its atom's basin swell, and the border between two atoms of one element moves easily. So a species' gain of Bader electrons overstates what the hole draws from the slab, most of all where its atom is bonded to the surface. A bond here is a distance within about 0.4 Å of the sum of two covalent radii.", "scale": "The calculation gives only differences, so each functional is made to match one measured line of each element, which no shift depends on: Ga 2p3/2 at 1116.4 eV from the Fermi level in gallium (as given by the X-Ray Data Booklet), with HSE06 made to match r²SCAN on GaMe3 gas instead; C 1s at 290.84 eV in CH4 gas (as given by Wang and Chong, 2025); Zn 2p3/2 at 1021.8 eV from the Fermi level in zinc (as given by the X-Ray Data Booklet), with HSE06 made to match r²SCAN on ZnMe2 gas instead; O 1s at 539.9 eV in H2O gas (as given by Ozaki et al., 2016); In 3d5/2 at 443.9 eV from the Fermi level in indium (as given by the X-Ray Data Booklet), with HSE06 made to match r²SCAN on InMe3 gas instead. ", "known_errors": "Our lab check was on OH, water and small molecules on oxides, half of them on TiO₂. r²SCAN missed 14 measured shifts between two lines of one element in one sample by 0.30 eV on average, or 11% of their mean size (HSE06 by 0.31 eV and PBEsol by 0.29 eV), and by 1.1 at most, and had the right sign in 14 of the 14 of 0.2 eV or more. It missed 4 distances between lines of unlike elements by 0.34 eV on average, or 0.16% (HSE06 by 0.26 eV and PBEsol by 0.53 eV), and by 0.5 at most. That met our own marks. It had no case like this one, with such a species on this sort of substrate, so these values' errors may be larger. The scale of Ga, Zn and In is set in a metallic crystal, and carries over to other materials less well. On such scales r²SCAN's binding energies of gases were off from measurements by -0.1 to +0.1 eV for Sn, -1.2 to -0.3 eV for Ti, -1.1 to -0.3 eV for Cr, +0.3 to +0.4 eV for Fe and +0.2 to +0.9 eV for Co (at most 0.3%), and no other element was tested. A distance between such a line and another element's has that error too, and shifts between like compounds should be surer. On the molecules by which we chose the PAW files, r²SCAN's shifts differed on average from those of all-electron PySCF, whose whole core relaxes, by 0.04 eV for Ga (2%; 4 molecules; 0.29 eV in the final-state part alone), 0.05 eV for C (1%; 10 molecules; 0.03 eV in the final-state part alone), 0.14 eV for Zn (6%; 3 molecules; 0.29 eV in the final-state part alone), 0.03 eV for O (2%; 8 molecules; 0.05 eV in the final-state part alone) and 0.04 eV for In (2%; 3 molecules; 0.08 eV in the final-state part alone). In tests on a few insulators and semiconductors, a line moved by 0.03 eV on average and 0.16 at most with the holes twice as far apart, at the same coverage (21 holes, in PBEsol); by 0.03 eV on average and 0.10 at most with a thicker slab (9 holes, in PBEsol); by 0.01 eV on average and 0.08 at most with a finer k-mesh (15 holes, in PBEsol); by 0.03 eV on average and 0.13 at most with a cutoff of 600 eV and exact projectors (9 holes, in r²SCAN). Between our thin slabs of one compound, the distance of the substrate's own lines from each other varies by up to about 0.4 eV (0.7 in SrTiO₃). No shift of a surface species from a free molecule was checked against measurements, and such a one also has the error of the face's vacuum level. The lines are for this coverage, and include the field of the species in the other cells. In three PBEsol tests outside metals, a quarter of the coverage moved a line by 0.14 to 0.37 eV, or 14 to 27% of the species' change to the vacuum level. A line also depends on its structure: bonds 0.02 Å shorter moved one molecule's Hf 4f by 0.22 eV.", "substrate": {"about": "Its own lines are of a hole on one atom near the clean slab's middle, which is only 5 Å under its outermost atoms, moved by their initial-state shifts to the mean of that element's atoms there.", "binding_energy_eV": {"In 3d5/2": {"r²SCAN": 450.38, "HSE06": 450.5, "PBEsol": 450.19}, "Ga 2p3/2": {"r²SCAN": 1123.01, "HSE06": 1123.15, "PBEsol": 1122.76}, "Zn 2p3/2": {"r²SCAN": 1027.16, "HSE06": 1027.3, "PBEsol": 1027.0}, "O 1s": {"r²SCAN": 536.04, "HSE06": 536.05, "PBEsol": 536.09}}, "standard_deviation_of_those_atoms'_levels_in_r²SCAN_eV": {"In": 0.25, "Ga": 0.2, "Zn": 0.23, "O": 0.27}, "electronic_permittivity_in_the_slab's_middle_in_r²SCAN": 4.2, "change_of_the_vacuum_level_from_the_clean_face's_in_r²SCAN_eV": -0.41}, "lines": [{"line": "Ga 2p3/2", "atom": "Ga1", "which_is": "Ga in GaMe3, bonded to 3 C, and to O of the surface", "atoms_like_it_with_itself": 1, "bond_lengths_ang": {"C": [1.95, 2.01, 2.08], "surface O": [2.0]}, "height_over_the_clean_face's_outermost_heavy_atom_ang": 1.3, "binding_energy_eV": {"r²SCAN": 1122.2, "HSE06": 1122.21, "PBEsol": 1122.08}, "shifts": [{"from": "the substrate's own line", "eV": {"r²SCAN": -0.82, "HSE06": -0.94, "PBEsol": -0.68}, "initial-state_part_in_r²SCAN_eV": -0.61, "final-state_part_in_r²SCAN_eV": -0.21}, {"from": "free GaMe3's Ga bonded to 3 C", "eV": {"r²SCAN": -0.96, "HSE06": -0.95, "PBEsol": -0.99}, "initial-state_part_in_r²SCAN_eV": 0.35, "final-state_part_in_r²SCAN_eV": -1.31}], "in_r²SCAN": {"bader_charge_without_and_with_the_hole_e": [1.39, 1.67], "species'_gain_of_bader_electrons_with_the_hole": 0.24, "correction_for_the_hole's_images_already_included_eV": 3.03}}, {"line": "C 1s", "atom": "C2", "which_is": "C in GaMe3, bonded to 3 H and Ga, and to Zn of the surface", "atoms_like_it_with_itself": 1, "bond_lengths_ang": {"H": [1.09, 1.09, 1.1], "Ga": [2.08], "surface Zn": [2.32]}, "height_over_the_clean_face's_outermost_heavy_atom_ang": 0.5, "binding_energy_eV": {"r²SCAN": 289.58, "HSE06": 289.61, "PBEsol": 289.6}, "shifts": [{"from": "free GaMe3's C bonded to 3 H and Ga", "eV": {"r²SCAN": 0.0, "HSE06": 0.02, "PBEsol": -0.08}, "initial-state_part_in_r²SCAN_eV": 1.53, "final-state_part_in_r²SCAN_eV": -1.53}], "in_r²SCAN": {"bader_charge_without_and_with_the_hole_e": [-0.49, -1.26], "species'_gain_of_bader_electrons_with_the_hole": 0.22, "correction_for_the_hole's_images_already_included_eV": 2.91}}, {"line": "C 1s", "atom": "C3", "which_is": "C in GaMe3, bonded to 3 H and Ga", "atoms_like_it_with_itself": 1, "bond_lengths_ang": {"H": [1.09, 1.09, 1.09], "Ga": [1.95]}, "height_over_the_clean_face's_outermost_heavy_atom_ang": 2.8, "binding_energy_eV": {"r²SCAN": 289.09, "HSE06": 289.1, "PBEsol": 289.16}, "shifts": [{"from": "free GaMe3's C bonded to 3 H and Ga", "eV": {"r²SCAN": -0.49, "HSE06": -0.5, "PBEsol": -0.52}, "initial-state_part_in_r²SCAN_eV": 0.51, "final-state_part_in_r²SCAN_eV": -1.0}], "in_r²SCAN": {"bader_charge_without_and_with_the_hole_e": [-0.38, -1.2], "species'_gain_of_bader_electrons_with_the_hole": 0.17, "correction_for_the_hole's_images_already_included_eV": 3.27}}, {"line": "C 1s", "atom": "C4", "which_is": "C in GaMe3, bonded to 3 H and Ga", "atoms_like_it_with_itself": 1, "bond_lengths_ang": {"H": [1.09, 1.1, 1.1], "Ga": [2.01]}, "height_over_the_clean_face's_outermost_heavy_atom_ang": 1.3, "binding_energy_eV": {"r²SCAN": 289.28, "HSE06": 289.31, "PBEsol": 289.32}, "shifts": [{"from": "free GaMe3's C bonded to 3 H and Ga", "eV": {"r²SCAN": -0.3, "HSE06": -0.28, "PBEsol": -0.35}, "initial-state_part_in_r²SCAN_eV": 0.95, "final-state_part_in_r²SCAN_eV": -1.25}], "in_r²SCAN": {"bader_charge_without_and_with_the_hole_e": [-0.43, -1.23], "species'_gain_of_bader_electrons_with_the_hole": 0.17, "correction_for_the_hole's_images_already_included_eV": 3.05}}, {"line": "Zn 2p3/2", "atom": "Zn5", "which_is": "surface Zn bonded to 3 O, and to C of the species", "atoms_like_it_with_itself": 1, "bond_lengths_ang": {"O": [1.92, 1.94, 2.04], "species C": [2.32]}, "height_over_the_clean_face's_outermost_heavy_atom_ang": -1.6, "binding_energy_eV": {"r²SCAN": 1027.46, "HSE06": 1027.62, "PBEsol": 1027.3}, "shifts": [{"from": "the substrate's own line", "eV": {"r²SCAN": 0.3, "HSE06": 0.32, "PBEsol": 0.31}, "initial-state_part_in_r²SCAN_eV": 0.34, "final-state_part_in_r²SCAN_eV": -0.04}], "in_r²SCAN": {"bader_charge_without_and_with_the_hole_e": [1.25, 1.76], "correction_for_the_hole's_images_already_included_eV": 2.71}}, {"line": "O 1s", "atom": "O6", "which_is": "surface O bonded to Ga and In, and to Ga of the species", "atoms_like_it_with_itself": 1, "bond_lengths_ang": {"Ga": [1.81], "In": [2.06], "species Ga": [2.0]}, "height_over_the_clean_face's_outermost_heavy_atom_ang": -0.1, "binding_energy_eV": {"r²SCAN": 536.22, "HSE06": 536.2, "PBEsol": 536.33}, "shifts": [{"from": "the substrate's own line", "eV": {"r²SCAN": 0.18, "HSE06": 0.16, "PBEsol": 0.24}, "initial-state_part_in_r²SCAN_eV": 0.02, "final-state_part_in_r²SCAN_eV": 0.16}], "in_r²SCAN": {"bader_charge_without_and_with_the_hole_e": [-1.26, -0.77], "correction_for_the_hole's_images_already_included_eV": 2.8}}], "agreement_of_the_functionals": {"shifts_whose_sign_they_agree_on": 6, "shifts_whose_sign_they_disagree_on": 0, "other_shifts_within_0.1_eV_of_zero_in_one_or_more": 1, "their_mean_span": "0.09 eV, or 20% of the shifts' mean size"}, "clean_face's_top_atoms'_binding_energies_in_r²SCAN_eV": ["Ga bonded to 4 O, 2.5 Å deep: 1122.68", "Ga bonded to 4 O, 1.2 Å deep: 1123.17", "Zn bonded to 3 O, 3.0 Å deep: 1027.48", "Zn bonded to 3 O, 1.9 Å deep: 1028.13", "O bonded to Ga and In, 0.0 Å deep: 535.19", "O bonded to 2 Ga and Zn, 3.1 Å deep: 536.43", "O bonded to Zn and 2 Ga, 0.9 Å deep: 537.14", "O bonded to Ga, Zn and In, 2.0 Å deep: 536.06", "O bonded to Ga, Zn and In, 2.1 Å deep: 536.50", "O bonded to 3 Ga, 2.8 Å deep: 535.98", "O bonded to 3 Ga, 1.5 Å deep: 537.15", "O bonded to 2 Ga, 0.4 Å deep: 535.70"], "structure": {"about": "In Å, with z along the outward normal. The atoms with lines are numbered, and the rest of the species and the slab's nearest atoms follow.", "cell_ang": [[10.829, 0.0, 0.0], [0.318, 10.751, 0.0], [0.0, 0.0, 25.0]], "atoms": ["Ga1 0.00 0.00 0.00", "C2 -1.07 -1.56 -0.85", "C3 -0.88 0.92 1.48", "C4 1.90 -0.66 0.01", "Zn5 -1.94 -2.20 -2.91", "O6 0.25 1.39 -1.41", "H 2.19 -1.32 -0.82", "H 1.96 -1.31 0.89", "H 2.67 0.10 0.13", "H -0.25 1.73 1.86", "H -1.09 0.24 2.30", "H -1.83 1.35 1.15", "H -0.39 -1.64 -1.71", "H -1.07 -2.44 -0.22", "H -2.06 -1.14 -1.02", "Ga -0.27 2.66 -2.59", "O -1.68 -0.37 -3.44", "O -3.80 -2.45 -3.41", "O -0.65 -3.50 -3.80", "In 1.85 0.67 -2.49", "O 1.14 -0.86 -3.64", "O 1.07 2.35 -3.84", "O 3.75 1.14 -2.28", "Zn 1.37 -2.70 -3.70", "O -2.15 2.61 -2.86", "Ga -4.24 -4.19 -3.13", "Ga -1.11 -3.81 -5.58", "O -0.53 4.46 -2.19", "In -0.36 -0.30 -5.08", "O -1.00 -2.04 -6.17", "O -2.95 -5.27 -4.12", "Ga -2.74 1.09 -3.75", "In -4.59 -1.18 -4.96"]}, "run_times": ["the ground state of a slab in VASP, in PBEsol and then r²SCAN and then HSE06, with its answer to a field (106 atoms): 1,370 s on 16 vCPUs (AMD EPYC).", "a core hole of a slab in VASP, in PBEsol and then r²SCAN and then HSE06, 6 runs (106 atoms): 677 to 1,327 s each on 16 vCPUs (AMD EPYC, Intel Xeon)."]}